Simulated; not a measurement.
{"formula": "HoRh", "space_group": "Pm-3m", "property": "relaxed structure and ground state", "method": {"name": "PBE", "program": "VASP 6.6.1", "in_general": "The crystal is relaxed with density functional theory in VASP, a plane-wave PAW code, using PBE, a GGA functional, with spin. DFT starts from a learned potential's guess (PET-MAD or PET-OMat) where that lies near the starting structure, and from the starting structure too where the guess goes far. A few collinear magnetic orders are tried wherever a moment survives, and the relaxation keeps the starting symmetry unless such an order lowers it. All this is at 0 K, for perfectly ordered crystals, without zero-point energy, spin–orbit coupling, a Hubbard U or long-range dispersion forces. VASP gives the energies, forces and stresses, and our own optimiser moves the atoms and the cell, with the stress corrected for the finite cutoff.", "caveats": ["Holding 4f in the core can leave false steps in formation energy against La and Lu, which keep it in the valence. We haven't measured them in PBE. A frozen 4f shell overstates the lanthanides' contraction. In our r²SCAN tests against measured cells, insulators' volumes were typically 2% too large with Pr or Nd and 1 to 2% too small with Dy to Tm, against 0.5% too large with Y, La or Lu.", "Our PAW files hold the 4f electrons of Ho in the core, as those of a trivalent ion, so its 4f moments and levels are left out unless a method treats that shell by name."]}, "notes": ["Ho is calculated as trivalent, with its 4f electrons held in the core, so their moment and levels are left out.", "Holding 4f in the core can leave false steps in formation energy against La and Lu, which keep it in the valence. We haven't measured them in PBE. A frozen 4f shell overstates the lanthanides' contraction. In our r²SCAN tests against measured cells, insulators' volumes were typically 2% too large with Pr or Nd and 1 to 2% too small with Dy to Tm, against 0.5% too large with Y, La or Lu."], "structure": {"cell": {"a": 3.41}, "sites": [["Ho", "1a", 0, 0, 0], ["Rh", "1b", 0.5, 0.5, 0.5]], "relaxed_in": "PBE", "starting_structure": "a measured one from the Crystallography Open Database", "before_relaxation": {"space_group": "Pm-3m", "cell": {"a": 3.377}, "sites": [["Ho", "1a", 0, 0, 0], ["Rh", "1b", 0.5, 0.5, 0.5]]}}, "values": {"volume_Å3_per_atom": 19.82, "density_g_per_cm3": 11.22, "formation_energy_eV_per_atom": -0.881, "band_gap_eV": 0.0, "magnetic_order_without_4f_moments": "none"}, "measured": ["Measured at an unlisted temperature: a = 3.377 Å (Chamard-Bois et al., Solid State Communications 10, 685, 1972; COD 1523385). The relaxed volume is 3.0% larger."], "notes_on_the_results": {"notes": ["Relaxed HoRh: space group Pm-3m, 2 atoms in the primitive cell, 19.82 Å³ per atom, 11.22 g/cm³", "Neighbours: Ho has 8 Rh at 2.95 Å and 6 Ho at 3.41 Å. Rh has 8 Ho at 2.95 Å and 6 Rh at 3.41 Å.", "Formation energy: −0.881 eV per atom, from hcp Ho (space group P6_3/mmc) and fcc Rh (space group Fm-3m).", "Magnetism: no moments. No lower state came from starting with parallel spins. The first, coarse run had moments, which died in the relaxation. Ho's 4f moment is left out, since its 4f electrons are held in the core.", "Band gap (PBE): none, so it is a metal. The density of states at the Fermi level, averaged over about 0.1 eV, is 0.46 per eV per atom."]}, "run_times": {"this_calculation": ["VASP, PBE single point, 3 runs (2 atoms, light settings): from 9 s (11×11×11 k-mesh) to 18 s (108 k-points, spin-polarised) on 16 vCPUs, summing to 38 s.", "The learned potential PET-OMat, finite-difference Hessian to precondition DFT's relaxation, 3 runs (2 atoms): 8 to 9 s each on 4 vCPUs (AMD EPYC), summing to 25 s.", "VASP, PBE relaxation, 3 runs (2 atoms, 2 steps): from 19 s (2,916 k-points) to 34 s (1,372 k-points, spin-polarised) on 16 vCPUs (AMD EPYC), summing to 80 s.", "VASP, PBE single point with band energies (2 atoms, 1,024 k-points, bands at 118 k-points): 10 s on 16 vCPUs (Intel Xeon).", "Together these used 36 vCPU-minutes."]}}